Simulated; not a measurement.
{"formula": "Li2Fe3SnO8", "space_group": "Cc", "property": "lattice thermal conductivity", "of": {"temperature_K": 600}, "method": {"name": "the phonons' Boltzmann equation with three-phonon, four-phonon and isotope scattering but none by spins, and wave-like tunnelling between branches, on forces from r²SCAN+U", "program": "The DFT code, phono3py 4.13 and FourPhonon 1.3, with our own scripts for the force constants", "known_error": "Our test against measurement left out runs that failed such a check."}, "notes": ["The crystal is taken as perfectly ordered, and any mixing of its elements on one kind of site, as in a solid solution, would usually lower the conductivity, and greatly if their masses differ widely.", "The forces are those of the ferrimagnetic state that was calculated, at 0 K. Heat that the spins carry is left out, and so is their scattering of phonons. That scattering would lower the lattice's part, above all where the spins are disordered. In our test at 300 K, MnF₂, MnO and MnTe, and NiO and Fe₂O₃ with a U, came out at 0.7 to 1.4 times their measured conductivities, but Cr₂O₃ at 3.4 times.", "An element's sites are numbered in the order in which the structure lists them.", "Wavevectors q are in the reciprocal axes of the conventional cell.", "The values leave out spin–orbit coupling.", "The remaining notes are on the crystal's structure and ground state.", "In our tests on oxides, the gap in r²SCAN with a U missed measured ones by 0.5 eV on average, and was about as often too wide as too narrow.", "r²SCAN+U can choose the wrong magnetic order, or give one to a crystal that really has none."], "caution": "Some of these results are doubtful; see the notes after them.", "structure": {"cell": {"a": 5.966, "b": 10.189, "c": 9.651, "beta": 91.05}, "sites": [["Li", "4a", 0, 0.0032, 0], ["Li", "4a", 0.0012, 0.3344, 0.5982], ["Fe", "4a", 0.0046, 0.1691, 0.2811], ["Fe", "4a", 0.2471, 0.4163, 0.2775], ["Fe", "4a", 0.256, 0.0855, 0.7776], ["Sn", "4a", 0.0069, 0.3308, 0.0029], ["O", "4a", 0.0048, 0.3231, 0.3851], ["O", "4a", 0.0061, 0.1614, 0.8915], ["O", "4a", 0.2325, 0.2589, 0.1524], ["O", "4a", 0.2368, 0.0846, 0.3952], ["O", "4a", 0.2546, 0.4221, 0.8967], ["O", "4a", 0.2869, 0.2493, 0.6571], ["O", "4a", 0.4935, 0.0185, 0.6513], ["O", "4a", 0.4998, 0.4906, 0.6871]], "relaxed_in": "r²SCAN+U (U = 2.5 eV on Fe)", "starting_structure": "a calculated one from the Materials Project"}, "values": {"conductivity_W_per_m_K": null}, "ground_state": {"method": "r²SCAN+U", "program": "dft", "energy_above_hull_meV_per_atom": 44, "magnetic_order": "ferrimagnetic", "kind_of_order_is_decided_in_this_method": false}, "notes_on_the_results": {"notes": ["The conductivity isn't settled, since the fitted force constants miss the cubic forces by 27.2%, where the limit is 25%. That is a failure of the fit, which in a magnet or a metal can come of the electrons changing their state as the atoms move.", "The solution itself came to 3.36 W/(m K), as a mean over directions. That and the figures below may be far off, and count as no values. The force constants were fitted to the forces in 142 randomly displaced supercells, without the long-range forces of Born charges, for which the crystal's gap in r²SCAN+U is too narrow.", "By direction, the solution came to 3.29 W/(m K) along a, 3.13 along b and 3.65 along c.", "The heat capacity is 3.66 MJ/(m³ K). In displacements as large as classical thermal motion's, the cubic forces are 25% of the harmonic ones. The strongest bonds set that figure, which says little of a loosely held atom. Over all the modes, most of which carry little heat, the phonons' widths are on average 4.7% of their frequencies. Four-phonon collisions make 6% of the scattering of those that carry the heat.", "Half of the heat is carried by phonons below 70 cm⁻¹, and nine tenths below 126, in a spectrum that reaches 715. Half is carried by free paths of over 23 nm, in modes that hold 0.42% of the heat capacity. Half is carried by phonons that are faster than 3.5 km/s, and half by those that live longer than 5.3 ps. These medians follow whichever modes still carry the heat, so more scattering can raise them.", "By frequency, 12% of the heat is carried below 40 cm⁻¹, and from there, in steps of 20 cm⁻¹, the shares are 33, 19, 17, 8, 2, 1, 2 and 1%, with 4% above 200. By branch, counted from the lowest at each wavevector, the first 6 carry 24, 30, 24, 6, 5 and 1%, and the other 78 together 9%.", "These are the 8 modes with the largest shares of the heat on this mesh of 210 wavevectors, each with its number of equivalent wavevectors, its frequency, speed and lifetime, and their joint share: branch 3 at q = (0, 0, 1/5), ×2, 49 cm⁻¹, 7.0 km/s, 15 ps, 5.1%; branch 3 at q = (1/7, 0, 0), ×2, 56 cm⁻¹, 6.7 km/s, 12 ps, 4.5%; branch 2 at q = (0, 1/3, 1/5), ×4, 50 cm⁻¹, 3.9 km/s, 12 ps, 3.5%; branch 1 at q = (0, 0, 1/5), ×2, 24 cm⁻¹, 3.4 km/s, 39 ps, 3.2%; branch 3 at q = (0, 1/3, 0), ×2, 77 cm⁻¹, 6.6 km/s, 4.9 ps, 2.7%; branch 2 at q = (1/7, 0, −1/5), ×2, 41 cm⁻¹, 3.8 km/s, 23 ps, 2.5%; branch 3 at q = (0, 1/3, 1/5), ×4, 86 cm⁻¹, 6.1 km/s, 3.5 ps, 2.5%; branch 2 at q = (1/7, 1/3, 0), ×4, 52 cm⁻¹, 3.8 km/s, 8.4 ps, 2.2%. The modes nearest Γ also stand for the longer waves that the mesh misses, so their shares, and those of the lowest frequencies, depend on the mesh.", "It would be 5% higher without four-phonon scattering, the same with one isotope of each element, and the same by relaxation times, which treat every collision as resisting the flow. Tunnelling between modes gives 24% of it, or 0.79 W/(m K), which is left out of the shares of the heat above. Our own correction for the longest sound waves, which phono3py's mesh samples poorly, gives 14% of the conductivity. In grains of 100 nm, whose walls scatter every phonon, it is 2.73 W/(m K), or 81% as much. That includes 0.79 W/(m K) of tunnelling, which was calculated again with the walls' scattering added to the modes' widths. Of the heat in those grains, tunnelling aside, half is carried below 76 cm⁻¹ and nine tenths below 145, and the lowest three branches carry 73%. With tunnelling, the conductivity within such a grain is 2.69 W/(m K) along a, 2.70 along b and 2.80 along c. Tunnelling isn't calculated again for the mean values without four-phonon scattering and with one isotope of each element, but is held at 0.79 W/(m K).", "By the fitted force constants, the lowest optical mode at Γ is 96 cm⁻¹, moving the atoms mostly along a, with 49% of its kinetic energy on Fe (19% on Fe3 and 19% on Fe2), 26% on Sn and 23% on O; and the lowest mode of the waves that double the cell, at q = (0, 0, 1/2), is 58 cm⁻¹, moving the atoms mostly along a, with 41% of its kinetic energy on Fe (16% on Fe3 and 13% on Fe2), 28% on Sn and 28% on O. A mode can be low because its atoms are heavy, so these shares needn't show which atom is held most loosely.", "At 600 K its phonons are strongly damped. Heat then also shifts their frequencies, which is left out, and can change the value by a third or more.", "A separate calculation of its harmonic spectrum, by frozen waves, found no imaginary mode at its own wavevectors.", "The remaining notes are on the crystal's structure and ground state.", "The crystal's relaxation began in space group P6_3mc with 28 atoms in the primitive cell, and didn't keep that symmetry.", "Learned potentials relaxed some other structures of this formula and put them higher, and DFT didn't calculate them, so one may still be lower.", "The magnetic order is undecided, since the runs disagree on how the lowest states rank.", "Against the structure on which the magnetic orders were first compared, the lowest one's relaxation strains the crystal by up to 1.3% and shifts atoms by up to 0.11 Å."]}, "run_times": {"this_property": ["Drawing of randomly displaced supercells: 5 s on 4 vCPUs (AMD EPYC).", "r²SCAN+U single point, 146 runs (spin-polarised): from 90 s (84 atoms, 24 k-points) to 26 min (140 atoms, 18 k-points) on 16 vCPUs (Intel Xeon), summing to 14 h.", "phono3py and FourPhonon, phonon Boltzmann transport with three-phonon scattering and randomly sampled four-phonon processes, after a fit of force constants to given forces (28 atoms, 210 three-phonon q-points): 18 min on 32 vCPUs (AMD EPYC).", "Together these used 234 vCPU-hours."]}}